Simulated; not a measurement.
{"material": "amorphous Si₉₁Mg₉ oxynitride with 82% N", "nominal_atomic_percent": {"Mg": 3.82, "N": 47.17, "O": 10.36, "Si": 38.65}, "how_its_cells_were_made": "The learned potential PET-MAD-S 1.6 cooled 6 melts of about 100 atoms (starting temperature 3600 to 4200 K) at 80 to 93 K/ps, with its pressure corrected to DFT's, to 45% of their starting temperature, and then to 300 K in a few ps. VASP, in r²SCAN+rVV10 without spin, then relaxed each glass's atoms and volume at 0 K. Springs kept the hot anions from pairing. So fast a quench leaves more disorder than a real glass has, and the composition may really crystallise or unmix.", "cell": "Number 2 of 6. One cell's values scatter about the glass's.", "atoms_in_the_cell": {"Mg": 4, "N": 46, "O": 11, "Si": 38}, "structure": {"method": "A learned potential's quench, last relaxed in r²SCAN+rVV10 by our DFT code.", "cubic_cell_side_angstrom": 10.28, "positions_angstrom": {"Mg": [[3.2, 9.15, 1.76], [6.11, 0.85, 1.43], [4.95, 9.16, 5.0], [2.24, 4.73, 7.49]], "N": [[2.0, 2.9, 1.64], [4.08, 7.95, 6.8], [9.36, 9.71, 4.59], [1.34, 3.75, 5.9], [10.06, 1.59, 1.78], [5.96, 10.04, 9.88], [1.7, 7.05, 8.16], [6.92, 9.05, 5.69], [0.71, 4.4, 3.32], [2.95, 1.62, 6.62], [9.2, 6.16, 1.83], [4.94, 0.85, 7.74], [4.74, 0.82, 4.77], [4.94, 5.72, 7.0], [7.35, 4.85, 3.73], [7.63, 7.56, 3.54], [8.27, 3.32, 2.26], [5.9, 2.96, 6.29], [3.23, 3.04, 4.24], [6.74, 7.83, 8.13], [5.92, 2.66, 9.79], [7.63, 1.46, 7.91], [9.45, 8.04, 6.84], [1.28, 5.28, 0.16], [6.88, 4.66, 8.28], [0.82, 1.68, 4.27], [1.62, 8.61, 5.79], [5.22, 6.5, 4.41], [5.3, 7.32, 1.83], [8.84, 3.59, 10.05], [8.06, 1.93, 4.81], [7.62, 6.29, 6.1], [6.73, 9.8, 2.88], [9.99, 1.29, 6.78], [6.77, 5.13, 0.74], [3.08, 5.39, 2.65], [4.02, 1.0, 2.05], [3.23, 1.73, 9.66], [10.25, 7.64, 9.83], [0.85, 3.48, 8.42], [9.44, 5.68, 8.33], [0.41, 7.2, 4.09], [7.42, 7.86, 0.55], [2.65, 5.97, 5.23], [3.29, 8.1, 3.54], [8.77, 3.69, 6.64]], "O": [[7.83, 1.19, 0.54], [9.66, 9.15, 1.46], [5.86, 2.59, 3.1], [8.49, 9.5, 8.75], [10.21, 0.73, 9.53], [1.77, 0.12, 1.03], [2.6, 7.69, 0.63], [3.86, 4.26, 0.38], [4.08, 3.77, 8.15], [2.51, 9.69, 8.26], [4.93, 6.75, 9.52]], "Si": [[5.51, 4.2, 7.39], [2.08, 2.33, 5.35], [2.48, 4.53, 1.22], [2.36, 4.58, 4.13], [1.57, 6.96, 9.99], [7.67, 7.95, 6.69], [2.76, 1.49, 1.02], [4.17, 6.71, 2.99], [10.24, 4.46, 9.42], [9.19, 7.67, 0.86], [6.19, 1.12, 8.88], [8.78, 2.35, 1.0], [7.89, 4.96, 2.07], [6.0, 6.6, 0.45], [5.21, 7.13, 7.95], [9.14, 0.68, 8.26], [10.24, 5.89, 3.14], [9.64, 1.07, 5.04], [7.15, 3.94, 9.78], [4.4, 1.86, 3.51], [10.24, 8.45, 5.37], [7.34, 3.06, 3.67], [6.71, 8.26, 2.26], [2.46, 8.38, 7.29], [6.96, 6.29, 4.51], [3.26, 0.87, 8.14], [10.18, 7.19, 8.17], [2.07, 7.5, 4.53], [0.12, 0.22, 0.83], [4.26, 3.08, 9.64], [0.73, 2.62, 2.79], [7.69, 9.23, 4.21], [0.11, 3.1, 6.96], [7.6, 2.43, 6.45], [8.21, 5.15, 7.26], [4.19, 6.47, 5.75], [4.69, 1.6, 6.23], [7.1, 8.96, 9.4]]}}, "density": {"method": "The volume that VASP's r²SCAN+rVV10 gave after the learned potential's quench.", "known_error": "It was 4% from the measured density (root mean square) in 45 oxide glasses and dense films.", "g_per_cm3": 3.03}, "thermal_conductivity": {"method": "Calculated by the harmonic theory of Allen and Feldman, in r²SCAN+rVV10 without spin, by our plane-wave PAW DFT code. That relaxed the cell's atoms again at its volume, to 0.003 eV/Å, and found its force constants by perturbation theory, at 500 eV and Γ. They were interpolated to 4×4×4 wavevectors, with the long-ranged forces of the Born charges. A mode's diffusivity sums its couplings to the others by the heat flux, and we gave that sum's delta function a Gaussian's standard deviation of 1.8 meV, which is four spacings of the lower half of the modes. The modes have Bose–Einstein statistics, and the structure is frozen at every temperature. Anharmonicity, the long free paths of sound waves, any electrons' heat and a film's interfaces are left out.", "known_error": "It usually reads low, and it failed its check on films. For about 55 bulk oxide glasses at room temperature, it gave a median 0.8 of the measured value, and 0.65 to 1.1 for eight in ten. About a quarter of those were measured as diffusivities, which we multiplied by our own heat capacities. For 19 oxide and nitride films the median was 0.8 too, but that range was 0.5 to 1.6, and it predicted the changes between one laboratory's films no better than assuming none. In–Zn and In–Ga–Zn oxides read 0.45 to 0.75, and no oxide of Hf or Zr could be checked. Other temperatures are nearly unchecked, and the cold values can be much lower still, as Si₃N₄'s was at 100 K.", "cautions": ["Some of these results are doubtful; see the notes after them."], "at_300_k_w_per_m_k": 1.32, "along_x_y_and_z_at_300_k_w_per_m_k": [1.35, 1.18, 1.44], "by_temperature_w_per_m_k": {"100 K": 0.487, "150 K": 0.789, "200 K": 1.02, "250 K": 1.19, "300 K": 1.32, "400 K": 1.5, "500 K": 1.6, "600 K": 1.67}, "notes_on_the_results": {"cautions": ["In this cell, halving or doubling the Gaussian changes the value at 100 K by 14%."]}}, "dielectric_response": {"method": "Perturbation theory in r²SCAN+rVV10 by our DFT code, on a shifted 2×2×2 mesh, with the ions' part from the harmonic modes at Γ. One soft mode can dominate that part in a cell.", "known_error": "These weren't themselves checked against measurements. In 356 oxide cells both constants were a median 2% above those of a method in VASP, whose static constant erred by about 25% against measured oxides. That one was 1.6 to 1.8 times too high for five of nine films with much La or Zr, and only 0.4 to 0.6 of the four highest measured constants, those of Nb₂O₅, SrTa₂O₆, LaLuO₃ and a bismuth borate.", "electronic_dielectric_constant": 3.86, "static_dielectric_constant": 8.8, "mean_born_charges_e": {"Mg": 2.22, "N": -2.38, "O": -2.02, "Si": 3.23}}, "run_times": ["r²SCAN+rVV10 relaxation, perturbation theory with a field and Allen–Feldman sums in our DFT code (99 atoms): 391 s on 16 vCPUs (AMD EPYC)."]}